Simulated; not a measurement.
{"formula": "Sr2TiO4", "space_group": "I4/mmm", "property": "lattice thermal conductivity", "of": {"temperature_K": 600}, "method": {"name": "the phonons' Boltzmann equation with three-phonon, four-phonon and isotope scattering, and wave-like tunnelling between branches, on forces from r²SCAN", "program": "The DFT code, phono3py 4.13 and FourPhonon 1.3, with our own scripts for the force constants", "known_error": "In our tests near 300 K, some in PBEsol, crystals that were too anharmonic for this method or had imaginary modes came out at 0.3 to 4 times the measured value."}, "notes": ["Wavevectors q are in the reciprocal axes of the conventional cell.", "The remaining notes are on the crystal's structure and ground state.", "The gap in r²SCAN is typically 20 to 30% too narrow, by our tests."], "caution": "Some of these results are doubtful; see the notes after them.", "structure": {"cell": {"a": 3.889, "c": 12.586}, "sites": [["Sr", "4e", 0, 0, 0.3547], ["Ti", "2a", 0, 0, 0], ["O", "4c", 0, 0.5, 0], ["O", "4e", 0, 0, 0.1578]], "relaxed_in": "r²SCAN", "starting_structure": "a measured one from the Crystallography Open Database"}, "values": {"conductivity_W_per_m_K": null}, "ground_state": {"method": "r²SCAN", "program": "dft", "energy_above_hull_meV_per_atom": 0, "magnetic_order": "none"}, "notes_on_the_results": {"notes": ["The conductivity isn't settled, since at 600 K the calculated widths of its phonons are on average 8.4% of their frequencies, and we trust this perturbation theory only up to 8%. The fitted force constants give no imaginary phonon.", "The solution itself came to 3.20 W/(m K), as a mean over directions. That and the figures below may be far off, and count as no values. In our tests, crystals that were too anharmonic mostly came out at 0.4 to 0.9 times their measured conductivities, but CuI at 4 times. The force constants were fitted to the forces in 98 randomly displaced supercells, with Born charges found by perturbation theory with r²SCAN.", "By direction, the solution came to 3.49 W/(m K) in the plane of a and b, and 2.61 along c.", "The heat capacity is 2.88 MJ/(m³ K). In displacements as large as classical thermal motion's, the cubic forces are 19% of the harmonic ones. The strongest bonds set that figure, which says little of a loosely held atom. Over all the modes, most of which carry little heat, the phonons' widths are on average 8.4% of their frequencies. Four-phonon collisions make 19% of the scattering of those that carry the heat.", "Half of the heat is carried by phonons below 114 cm⁻¹, and nine tenths below 385, in a spectrum that reaches 819. Half is carried by free paths of over 3.5 nm, in modes that hold 2.1% of the heat capacity. Half is carried by phonons that are faster than 3.7 km/s, and half by those that live longer than 1.2 ps. These medians follow whichever modes still carry the heat, so more scattering can raise them.", "By frequency, in steps of 50 cm⁻¹ from zero, the shares of the heat are 25, 23, 11, 6, 7, 7, 5, 8 and 4%, with 4% above 450. By branch, counted from the lowest at each wavevector, the first 6 carry 18, 16, 16, 2, 7 and 1%, and the other 15 together 40%.", "These are the 8 modes with the largest shares of the heat on this mesh of 1,690 wavevectors, each with its number of equivalent wavevectors, its frequency, speed and lifetime, and their joint share: branch 3 at q = (1/13, 0, 1/5), ×8, 58 cm⁻¹, 6.6 km/s, 7.0 ps, 3.9%; branch 1 at q = (1/13, 0, 0), ×4, 25 cm⁻¹, 3.9 km/s, 29 ps, 3.5%; branch 1 at q = (1/13, 0, 1/5), ×8, 33 cm⁻¹, 3.7 km/s, 17 ps, 3.1%; branch 2 at q = (1/13, 0, 0), ×4, 27 cm⁻¹, 3.9 km/s, 22 ps, 2.6%; branch 1 at q = (0, 0, 1/5), ×2, 20 cm⁻¹, 3.7 km/s, 54 ps, 2.2%; branch 2 at q = (0, 0, 1/5), ×2, 20 cm⁻¹, 3.7 km/s, 54 ps, 2.2%; branch 3 at q = (1/13, 0, 0), ×4, 46 cm⁻¹, 6.6 km/s, 5.5 ps, 2.0%; branch 3 at q = (0, 0, 1/5), ×2, 37 cm⁻¹, 7.0 km/s, 13 ps, 1.9%. The modes nearest Γ also stand for the longer waves that the mesh misses, so their shares, and those of the lowest frequencies, depend on the mesh. The four-phonon rates are sampled at random, so the lifetime and share of a mode that is scattered mostly that way can be far off.", "It would be 21% higher without four-phonon scattering, the same with one isotope of each element, and 1% lower by relaxation times, which treat every collision as resisting the flow. Tunnelling between modes gives 21% of it, or 0.67 W/(m K), which is left out of the shares of the heat above. Tunnelling isn't calculated again for any figure in grains, with one isotope or without four-phonon scattering. Our own correction for the longest sound waves, which phono3py's mesh samples poorly, gives 8% of the conductivity. In grains of 100 nm, whose walls scatter every phonon, it is 2.78 W/(m K), or 87% as much.", "At 600 K its phonons are strongly damped. Heat then also shifts their frequencies, which is left out, and can change the value by a third or more.", "A separate calculation of its harmonic spectrum, by frozen waves, found no imaginary mode at its own wavevectors.", "The remaining notes are on the crystal's structure and ground state.", "Learned potentials relaxed some other structures of this formula and put them higher, and DFT didn't calculate them, so one may still be lower."]}, "run_times": {"this_property": ["Drawing of randomly displaced supercells: 1 s on 4 vCPUs (AMD EPYC).", "r²SCAN single point, 102 runs: from 6 s (21 atoms, 12 k-points) to 44 s (35 atoms, 12 k-points) on 4 vCPUs, summing to 30 min.", "r²SCAN DFPT permittivity and Born charges with their ground state (7 atoms, 147 k-points, 256-point k-mesh for the field's response in a reduced basis): 1.8 min on 4 vCPUs (AMD EPYC).", "phono3py and FourPhonon, phonon Boltzmann transport with three-phonon scattering and randomly sampled four-phonon processes, after a fit of force constants to given forces (7 atoms, 1,690 three-phonon q-points): 4.4 min on 16 vCPUs (AMD EPYC).", "Together these used 3.3 vCPU-hours."]}}